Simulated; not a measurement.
{"formula": "Ce3MnAlS7", "space_group": "P6_3", "property": "refractive index and optical absorption", "method": {"name": "r²SCAN by independent particles, moved to HSE06's gap, without excitons, local fields, phonons or spin–orbit coupling", "program": "dft", "known_error": "We have no test on magnets, and in our tests on 54 other crystals with direct gaps over 1.2 eV, it missed the refractive index measured below the gap by 3% on average."}, "notes": ["Spin–orbit coupling, which is left out, splits a partly filled f shell, and may change the gap and this spectrum markedly.", "The onsets share the error of HSE06's gap. In our tests on 44 magnetic insulators of 3d metals, HSE06 missed the measured gap, mostly an edge of absorption, by 0.7 eV on average, and was usually too wide.", "Coordinates of k are in the reciprocal axes of the conventional cell.", "The remaining notes are on the crystal's structure and ground state.", "r²SCAN leaves the 4f electron of trivalent Ce at the Fermi level, which can make an insulator a metal. A partly filled 4f shell has several states in r²SCAN, and a calculation can end in one that is up to 0.1 eV per atom above the lowest.", "r²SCAN can choose the wrong magnetic order, or give one to a crystal that really has none."], "caution": "Some of these results are doubtful; see the notes after them.", "structure": {"cell": {"a": 10.122, "c": 6.081}, "sites": [["Ce", "6c", 0.1423, 0.3756, 0], ["Mn", "2a", 0, 0, 0.2905], ["Al", "2b", "1/3", "2/3", 0.4198], ["S", "2b", "1/3", "2/3", 0.7852], ["S", "6c", 0.0911, 0.2353, 0.5498], ["S", "6c", 0.1003, 0.5808, 0.2728]], "relaxed_in": "r²SCAN", "starting_structure": "a calculated one from the Open Quantum Materials Database"}, "values": {"refractive_index_at_long_wavelengths": 2.35, "electronic_permittivity": 5.5, "refractive_index_at_589_nm": 2.44, "refractive_index_at_589_nm_by_polarisation": {"across c": 2.44, "along c": 2.43}, "birefringence_at_long_wavelengths": 0.015, "birefringence_at_589_nm": 0.017, "abbe_number": 19, "onset_of_direct_absorption_at_1_per_μm_eV": 3.11, "onset_above_band_gap_eV": 0.07, "onset_of_direct_absorption_at_10_per_μm_eV": 3.9, "direct_absorption_at_589_nm_per_μm": 0, "efficiency_of_an_ideal_solar_cell_0.5_μm_thick_by_direct_absorption_percent": 2.5}, "ground_state": {"method": "r²SCAN", "program": "dft", "energy_above_hull_meV_per_atom": 0, "magnetic_order": "antiferromagnetic"}, "notes_on_the_results": {"notes": ["Every transition is moved up by 2.16 eV, which makes the least direct gap 3.11 eV, as in HSE06. The band gap in HSE06 is 3.04 eV, and without phonons nothing is absorbed between the two.", "The transition across r²SCAN's least direct gap, at a point near k = (0.04, 0.04, 0.41), is forbidden or nearly so: its Kane energy 2|p|²/m is under 0.01 eV. The first transition at that point whose mean Kane energy is 1 eV or more lies 2.94 eV higher.", "Up to 10 eV, the mean ε₂, smoothed by 0.1 eV, has peaks of 1.7 at 4.0 eV and 9.5 at 8.4 eV.", "Sunlight (AM1.5G) offers 1.7 mA/cm² above the band gap of 3.04 eV, of which a film 500 nm thick on a mirror, with no reflection at its front, absorbs 1.0 by direct transitions. With only the radiative loss of a perfect absorber with that gap, a film's efficiency would be 2.5%. That is as uncertain as the absorption near the edge.", "The shift exceeds the gap that it corrects, so the strength of the absorption near the edge is uncertain. Where that absorption is strong, the index is uncertain too, even at long wavelengths. In a magnet one shift for all transitions is crude, and those within an ion's own shell, which colour many such crystals, are missing. r²SCAN misplaces the f levels of Ce, so the transitions from or to them are unreliable.", "The remaining notes are on the crystal's structure and ground state.", "Beside the open 4f shell of trivalent Ce, the gap in r²SCAN usually opens at the 4f levels, and one of this size was typically a third of HSE06's in our tests."]}, "run_times": {"this_property": ["HSE06 single point with band energies (24 atoms, 16 k-points, bands at 3 k-points, spin-polarised): 57 min on 16 vCPUs (Intel Xeon).", "r²SCAN single point with independent-particle optics, with its SCF unconverged, 2 runs (24 atoms, 96 k-points, 183 empty bands, spin-polarised): 11 to 15 min each on 16 vCPUs (Intel Xeon).", "r²SCAN single point with independent-particle optics (24 atoms, 96 k-points, 183 empty bands, k·p interpolation between the k-points, spin-polarised): 38 min on 32 vCPUs (Intel Xeon).", "r²SCAN single point with independent-particle optics (24 atoms, 96 k-points, 1 k-point for the optics, 117 empty bands, spin-polarised): 13 min on 16 vCPUs (Intel Xeon).", "Together these used 46 vCPU-hours."]}}